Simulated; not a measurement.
{"layers_of": "acac", "formula": "C5H7O2", "series": "Only the coverage changes.", "abbreviations": {"acac": "acetylacetonate, C5H7O2"}, "face": "Ni₂Al₃(10-11)", "about": "Part of a network of reactions for the thermal atomic layer deposition of Ni2Al3 on itself. The slab was cut from the crystal at rev-vdW-DF2's lattice (a = 4.023, c = 4.895 Å), and is 8.5 Å thick, with its lowest 56% of atoms held and Al outermost. In rev-vdW-DF2 it had the lowest surface energy of 27 endings of 9 low-index faces that aren't polar, each in its smallest cell, at chemical potentials midway between those of the film's equilibria with its two neighbouring solids. In rev-vdW-DF2's tests of this slab with Cl, CO and an adatom, a finer k-mesh than the energies' moved an energy of adsorption by up to 0.01 eV (0.9%), a wider cell (where the site was the same) by 0.01 eV (0.9%), and more held layers by 0.04 eV (2.9%), where the percentages are of those energies' mean size.", "method": "Plane-wave PAW DFT in our DFT code. rev-vdW-DF2 made the structures and vibrations, from starts that learned potentials proposed, and r²SCAN+rVV10, optB88-vdW and RPBE are single points on those structures. optB88-vdW is close kin to rev-vdW-DF2, so their agreement shows little. RPBE has no dispersion, so it binds large fragments too weakly, to the slab and to each other. A star marks what is adsorbed. Energies are electronic, with no zero-point energy unless they say so. PET-MAD ran with D3 dispersion. The slab is Al96Ni48, with its lowest 80 atoms held, in a cell of 1.93 nm² by 27.5 Å, with a dipole correction. Its k-mesh is 2×2 shifted for structures and 3×3 for energies, which are extrapolated from a Gaussian smearing of 0.2 eV. Each energy had a search for lower electronic states. rev-vdW-DF2's also tested for a magnet, and the other methods have spin only where it found one. Each layer is the lowest that was found with every copy whole and touching the slab, and with no atom of the slab over about 1.8 Å from its site. It has to repeat with the cell, so an order that doesn't fit is missed. Copies may not come within bonding distance, of about 1.25 single bonds, except by metal, Si or B atoms, or as bare P. Nothing here tests a layer against breaking up, or against a compound of the film. The cell holds only a few copies, and some counts can't pack evenly in it. So where the binding jumps, and by how much, depends on the cell as well as on the ligand. ", "known_errors": ["Against 9 binding energies of H, O and small molecules on Ru, Rh and Ir, derived from measurements, the mean absolute error was 0.33 eV (29% of the mean size) in rev-vdW-DF2, 0.49 (43%) in r²SCAN+rVV10, 0.33 (29%) in optB88-vdW and 0.29 (25%) in RPBE. In rev-vdW-DF2, all of them were too strong. RPBE's error is mostly that of NH₃ and two alkanes, which it binds too weakly or not at all. In rev-vdW-DF2, 7 differences between them of over 0.2 eV (0.61 on average) were 25% off, and 100% had the right sign. So rev-vdW-DF2 missed our pass mark (0.2 eV and 25%, with differences under 50% off and 85% right in sign). Trends between faces are barely tested. No measured case had a halogen, a precursor or a large ligand, or was on Mo or a compound.", "Against the 7 densest layers seen in vacuum on Ru and Rh, the mean absolute error was 0.10 of a layer (17% of the mean size) in rev-vdW-DF2, 0.14 (23%) in r²SCAN+rVV10, 0.10 (17%) in optB88-vdW and 0.08 (14%) in RPBE. Ours end where one more molecule binds by under 30 kT, partly at assumed temperatures, and Cl's and Br's were 56% and 31% too dense in rev-vdW-DF2, though slow sticking may limit the measured ones. Against 2 measured falls of binding with coverage on Ru, the mean absolute error was 0.18 eV (41% of the mean size) in rev-vdW-DF2, 0.15 (34%) in r²SCAN+rVV10, 0.18 (40%) in optB88-vdW and 0.07 (16%) in RPBE. So rev-vdW-DF2 met our pass mark (20% in the layers, and 0.2 eV and 50% in the falls). No measured case was of a large ligand, or on Mo or a compound.", "For 42 random fragments and faces, a search twice as long from another seed differed by 0.010 eV a copy on average over 216 counts (4% of their mean change with coverage), and 0.24 at worst, where no atom of the slab had moved by over 0.8 Å. Where one had, it was 0.037 eV a copy on average over 69 counts (11% of their mean change with coverage), and 0.23 at worst.", "In 54 random cases with no spin in the narrower cells, VASP's r²SCAN+rVV10 gave the changes in a copy's mean energy with coverage within 0.011 eV of this program's on average (2.4% of their mean size), and 0.05 eV at worst."], "search": "At each count the learned potential PET-MAD began 48 to 96 relaxations, of ordered and random arrangements and of changes to the lowest. Another learned potential also ranked the lowest, with short anneals. DFT relaxed up to 4 of each count, and a lower one may exist.", "reaction": "5 CH4(g) + 2 H2O(g) → acac* + 8.5 H2(g)", "how_to_read": "A further copy's energy is the mean for those added since the row before. Structures have z from the clean slab's highest atom, and leave out H. Distances between copies leave out H.", "clean_face_in_rev-vdW-DF2": {"sides_Å": [[14.46, 0.0], [-5.51, 13.37]], "repeats_of_its_smallest_cell": 8, "work_function_eV": 3.88, "highest_atoms_Å": "Ni 13.11 0.91 -1.29; Ni 7.00 2.58 -1.29; Ni 0.88 4.25 -1.29; Ni 9.23 5.92 -1.29; Ni 3.12 7.59 -1.29; Ni -2.99 9.26 -1.28; Ni 5.36 10.94 -1.29; Ni -0.75 12.61 -1.29; Ni 9.63 3.23 -1.21; Ni 3.52 4.90 -1.21; Ni -2.59 6.58 -1.21; Ni 5.76 8.25 -1.21; Ni -0.35 9.92 -1.21; Ni 8.00 11.59 -1.21; Ni 1.89 13.26 -1.21; Ni 1.28 1.56 -1.21; Al 11.39 2.06 0.00; Al 5.28 3.73 0.00; Al -0.84 5.39 0.00; Al 7.52 7.07 0.00; Al 1.41 8.75 0.00; Al 9.76 10.42 0.00; Al 3.64 12.09 0.00; Al 3.04 0.38 0.00; Al 11.02 4.72 -0.05; Al 4.92 6.39 -0.05; Al -1.19 8.06 -0.06; Al 7.16 9.73 -0.06; Al 1.04 11.41 -0.05; Al -5.07 13.08 -0.05; Al 8.79 1.38 -0.06; Al 2.68 3.05 -0.06; Al -0.49 2.75 0.00; Al 7.86 4.42 -0.01; Al 1.74 6.10 -0.01; Al 10.09 7.77 -0.01; Al 3.98 9.44 -0.01; Al -2.13 11.11 0.00; Al 6.22 12.78 -0.01; Al 5.61 1.08 -0.01"}, "layers": [{"copies": 1, "per_nm²": 0.5, "each_further_copy_eV": {"rev-vdW-DF2": 2.09, "r²SCAN+rVV10": 2.55, "optB88-vdW": 1.79, "RPBE": 4.36, "range": "2.57 eV, 95% of their mean size (0.76 eV without RPBE)", "signs": "agree"}, "in_rev-vdW-DF2": {"copies_by_their_bonds": {"C to 1 Al (×2); O to 1 Al; O to 2 Al": 1}, "bonds_to_the_slab_Å": {"C–Al": "2.08 to 2.23", "O–Al": "1.83 to 1.89"}, "mean_bader_charge_e": -2.53, "work_function_eV": 3.61, "largest_move_of_a_slab_atom_Å": 0.3, "structure_Å": "C 4.15 -1.02 3.38; C 4.41 0.11 2.42; O 5.60 0.12 1.89; C 3.38 1.01 2.06; C 3.63 2.46 1.69; C 3.71 3.34 2.93; O 4.96 2.51 1.02"}}, {"copies": 2, "per_nm²": 1.0, "each_further_copy_eV": {"rev-vdW-DF2": 2.0, "r²SCAN+rVV10": 2.45, "optB88-vdW": 1.68, "RPBE": 4.32, "range": "2.64 eV, 101% of their mean size (0.77 eV without RPBE)", "signs": "agree"}, "mean_of_all_copies_eV": {"rev-vdW-DF2": 2.04, "r²SCAN+rVV10": 2.5, "optB88-vdW": 1.74, "RPBE": 4.34}, "in_rev-vdW-DF2": {"copies_by_their_bonds": {"C to 1 Al (×2); O to 1 Al; O to 2 Al": 2}, "bonds_to_the_slab_Å": {"C–Al": "2.07 to 2.25", "O–Al": "1.84 to 1.89"}, "to_the_nearest_other_copy_Å": "5.38", "mean_bader_charge_e": -2.55, "work_function_eV": 3.38, "largest_move_of_a_slab_atom_Å": 0.31, "structure_Å": "C 8.64 5.67 3.36; C 8.89 6.80 2.40; O 10.08 6.82 1.86; C 7.86 7.70 2.04; C 8.11 9.15 1.67; C 8.18 10.03 2.91; O 9.44 9.21 1.00; C 4.16 -1.01 3.36; C 4.42 0.12 2.40; O 5.61 0.13 1.86; C 3.39 1.02 2.04; C 3.64 2.47 1.67; C 3.71 3.35 2.91; O 4.96 2.53 1.00"}}, {"copies": 3, "per_nm²": 1.6, "each_further_copy_eV": {"rev-vdW-DF2": 2.06, "r²SCAN+rVV10": 2.56, "optB88-vdW": 1.73, "RPBE": 4.5, "range": "2.77 eV, 102% of their mean size (0.83 eV without RPBE)", "signs": "agree"}, "mean_of_all_copies_eV": {"rev-vdW-DF2": 2.05, "r²SCAN+rVV10": 2.52, "optB88-vdW": 1.74, "RPBE": 4.39}, "in_rev-vdW-DF2": {"copies_by_their_bonds": {"C to 1 Al (×2); O to 1 Al; O to 2 Al": 3}, "bonds_to_the_slab_Å": {"C–Al": "2.07 to 2.28", "O–Al": "1.84 to 1.90"}, "to_the_nearest_other_copy_Å": "3.50 to 3.52", "mean_bader_charge_e": -2.55, "work_function_eV": 3.18, "largest_move_of_a_slab_atom_Å": 0.31, "structure_Å": "C 0.94 4.94 3.31; C -0.03 4.26 2.39; O 0.43 3.17 1.82; C -1.27 4.84 2.07; C -2.52 4.07 1.67; C -3.33 3.70 2.91; O -2.06 2.81 1.04; C -3.57 8.97 3.31; C -3.32 10.11 2.37; O -2.13 10.13 1.82; C -4.35 11.02 2.04; C -4.12 12.47 1.66; C -4.07 13.35 2.90; O -2.78 12.55 1.01; C 6.34 2.32 3.33; C 6.61 3.45 2.39; O 7.81 3.45 1.85; C 5.60 4.37 2.04; C 5.86 5.82 1.66; C 5.92 6.70 2.90; O 7.19 5.87 1.01"}}, {"copies": 4, "per_nm²": 2.1, "each_further_copy_eV": {"rev-vdW-DF2": 1.98, "r²SCAN+rVV10": 2.45, "optB88-vdW": 1.62, "RPBE": 4.45, "range": "2.83 eV, 108% of their mean size (0.83 eV without RPBE)", "signs": "agree"}, "mean_of_all_copies_eV": {"rev-vdW-DF2": 2.03, "r²SCAN+rVV10": 2.5, "optB88-vdW": 1.71, "RPBE": 4.41}, "in_rev-vdW-DF2": {"copies_by_their_bonds": {"C to 1 Al (×2); O to 1 Al; O to 2 Al": 4}, "bonds_to_the_slab_Å": {"C–Al": "2.08 to 2.27", "O–Al": "1.85 to 1.91"}, "to_the_nearest_other_copy_Å": "3.50", "mean_bader_charge_e": -2.56, "work_function_eV": 3.01, "largest_move_of_a_slab_atom_Å": 0.31, "structure_Å": "C 0.92 4.95 3.30; C -0.04 4.27 2.37; O 0.41 3.17 1.81; C -1.28 4.85 2.04; C -2.52 4.07 1.65; C -3.33 3.70 2.89; O -2.08 2.81 1.01; C 5.39 11.63 3.30; C 4.44 10.95 2.37; O 4.89 9.85 1.81; C 3.20 11.53 2.04; C 1.95 10.76 1.65; C 1.15 10.38 2.89; O 2.40 9.50 1.01; C -3.62 8.97 3.30; C -3.36 10.11 2.37; O -2.17 10.11 1.81; C -4.37 11.04 2.04; C -4.12 12.48 1.65; C -4.08 13.37 2.89; O -2.79 12.55 1.01; C 6.36 2.28 3.30; C 6.63 3.43 2.37; O 7.82 3.43 1.81; C 5.62 4.35 2.04; C 5.86 5.80 1.65; C 5.90 6.68 2.89; O 7.20 5.86 1.01"}}, {"copies": 5, "per_nm²": 2.6, "each_further_copy_eV": {"rev-vdW-DF2": 3.31, "r²SCAN+rVV10": 3.83, "optB88-vdW": 2.8, "RPBE": 5.97, "range": "3.17 eV, 80% of their mean size (1.03 eV without RPBE)", "signs": "agree"}, "mean_of_all_copies_eV": {"rev-vdW-DF2": 2.29, "r²SCAN+rVV10": 2.77, "optB88-vdW": 1.93, "RPBE": 4.72}, "in_rev-vdW-DF2": {"copies_by_their_bonds": {"C to 1 Al (×2); O to 1 Al; O to 2 Al": 3, "C to 1 Al (×3); O to 2 Al (×2)": 1, "O to 1 Al (×2)": 1}, "bonds_to_the_slab_Å": {"C–Al": "2.02 to 2.28", "O–Al": "1.81 to 1.97"}, "to_the_nearest_other_copy_Å": "2.75 to 3.28", "mean_bader_charge_e": -2.51, "work_function_eV": 3.06, "largest_move_of_a_slab_atom_Å": 0.45, "structure_Å": "C 11.00 8.15 3.15; C 10.84 8.80 1.79; O 12.19 9.43 1.48; C 9.69 9.81 1.70; C 8.28 9.16 1.62; C 7.57 9.02 2.95; O 8.52 7.80 1.05; C 8.08 0.43 4.02; C 8.02 1.67 3.17; O 8.39 1.53 1.95; C 7.59 2.89 3.72; C 7.62 4.14 3.09; C 7.12 5.37 3.78; O 8.09 4.33 1.90; C 4.14 -0.65 3.68; C 4.38 0.27 2.51; O 5.55 0.28 1.97; C 3.31 1.05 1.97; C 3.62 2.51 1.62; C 3.83 3.32 2.90; O 4.92 2.54 0.91; C -0.01 9.26 3.66; C 0.75 9.84 2.51; O 0.27 10.91 1.97; C 1.91 9.20 1.99; C 3.14 10.03 1.62; C 3.93 10.39 2.87; O 2.65 11.29 1.00; C 0.81 5.05 3.34; C -0.09 4.33 2.38; O 0.40 3.23 1.85; C -1.32 4.88 2.01; C -2.54 4.07 1.62; C -3.31 3.66 2.87; O -2.06 2.83 0.98"}}, {"copies": 6, "per_nm²": 3.1, "each_further_copy_eV": {"rev-vdW-DF2": 3.34, "r²SCAN+rVV10": 3.81, "optB88-vdW": 2.93, "RPBE": 5.92, "range": "2.99 eV, 75% of their mean size (0.88 eV without RPBE)", "signs": "agree"}, "mean_of_all_copies_eV": {"rev-vdW-DF2": 2.46, "r²SCAN+rVV10": 2.94, "optB88-vdW": 2.09, "RPBE": 4.92}, "in_rev-vdW-DF2": {"copies_by_their_bonds": {"C to 1 Al (×2); O to 1 Al; O to 2 Al": 3, "O to 1 Al (×2)": 2, "C to 1 Al (×3); O to 2 Al (×2)": 1}, "bonds_to_the_slab_Å": {"C–Al": "2.02 to 2.29", "O–Al": "1.81 to 1.96"}, "to_the_nearest_other_copy_Å": "2.73 to 3.14", "mean_bader_charge_e": -2.28, "work_function_eV": 2.87, "largest_move_of_a_slab_atom_Å": 0.47, "structure_Å": "C 15.31 0.89 4.28; C 14.28 0.43 3.28; O 14.69 0.12 2.10; C 12.96 0.37 3.72; C 11.88 -0.17 3.03; C 10.51 -0.04 3.62; O 12.01 -0.81 1.91; C 10.99 8.17 3.15; C 10.85 8.82 1.79; O 12.20 9.44 1.47; C 9.70 9.83 1.68; C 8.29 9.18 1.60; C 7.57 9.10 2.93; O 8.52 7.80 1.07; C 7.45 0.62 4.06; C 7.73 1.80 3.16; O 8.20 1.57 1.99; C 7.47 3.08 3.69; C 7.66 4.31 3.06; C 7.29 5.58 3.75; O 8.15 4.44 1.87; C 4.13 -0.70 3.59; C 4.38 0.22 2.42; O 5.57 0.23 1.89; C 3.34 1.03 1.89; C 3.64 2.49 1.59; C 3.82 3.29 2.87; O 4.95 2.54 0.89; C -0.04 9.24 3.64; C 0.71 9.81 2.48; O 0.24 10.89 1.94; C 1.86 9.16 1.95; C 3.10 9.98 1.59; C 3.90 10.27 2.85; O 2.63 11.27 1.02; C 0.80 5.06 3.34; C -0.11 4.34 2.38; O 0.37 3.24 1.85; C -1.34 4.90 2.02; C -2.56 4.09 1.63; C -3.34 3.69 2.87; O -2.08 2.83 0.99"}}, {"copies": 7, "per_nm²": 3.6, "each_further_copy_eV": {"rev-vdW-DF2": 4.3, "r²SCAN+rVV10": 4.8, "optB88-vdW": 3.88, "RPBE": 6.97, "range": "3.09 eV, 62% of their mean size (0.92 eV without RPBE)", "signs": "agree"}, "mean_of_all_copies_eV": {"rev-vdW-DF2": 2.72, "r²SCAN+rVV10": 3.21, "optB88-vdW": 2.35, "RPBE": 5.21}, "in_rev-vdW-DF2": {"copies_by_their_bonds": {"O to 1 Al (×2)": 3, "C to 1 Al (×2); O to 1 Al; O to 2 Al": 3, "C to 1 Al (×3); O to 2 Al (×2)": 1}, "bonds_to_the_slab_Å": {"C–Al": "2.02 to 2.19", "O–Al": "1.79 to 1.95"}, "to_the_nearest_other_copy_Å": "2.70 to 3.24", "mean_bader_charge_e": -2.13, "work_function_eV": 2.66, "largest_move_of_a_slab_atom_Å": 0.47, "structure_Å": "C 9.93 12.72 4.32; C 8.80 12.80 3.33; O 9.13 13.00 2.10; C 7.50 12.72 3.84; C 6.33 12.78 3.08; C 5.02 13.16 3.69; O 6.37 12.54 1.81; C 12.93 2.40 4.21; C 12.89 2.44 2.71; O 14.01 2.31 2.10; C 11.70 2.82 1.97; C 11.94 4.30 1.52; C 11.88 5.32 2.64; O 13.27 4.35 0.89; C 7.47 0.62 4.04; C 7.90 1.77 3.16; O 8.19 1.52 1.94; C 8.00 3.03 3.77; C 8.34 4.25 3.19; C 8.61 5.42 4.10; O 8.48 4.47 1.92; C 4.27 -0.73 3.61; C 4.43 0.18 2.43; O 5.58 0.20 1.85; C 3.35 0.96 1.92; C 3.64 2.43 1.60; C 3.83 3.22 2.88; O 4.94 2.50 0.89; C -0.03 9.21 3.61; C 0.69 9.79 2.44; O 0.22 10.88 1.92; C 1.83 9.15 1.90; C 3.07 9.98 1.58; C 3.84 10.22 2.87; O 2.62 11.29 1.03; C 0.74 5.30 3.96; C 1.91 5.81 3.19; O 1.82 5.68 1.91; C 3.03 6.31 3.86; C 4.27 6.66 3.31; C 5.42 6.88 4.25; O 4.51 6.77 2.04; C 10.99 8.44 3.28; C 10.86 8.83 1.82; O 12.21 9.43 1.44; C 9.70 9.82 1.62; C 8.30 9.17 1.54; C 7.54 9.11 2.84; O 8.53 7.78 1.05"}}, {"copies": 8, "per_nm²": 4.1, "each_further_copy_eV": {"rev-vdW-DF2": 8.04, "r²SCAN+rVV10": 8.81, "optB88-vdW": 7.73, "RPBE": 11.93, "range": "4.20 eV, 46% of their mean size (1.08 eV without RPBE)", "signs": "agree"}, "mean_of_all_copies_eV": {"rev-vdW-DF2": 3.39, "r²SCAN+rVV10": 3.91, "optB88-vdW": 3.02, "RPBE": 6.05}, "in_rev-vdW-DF2": {"copies_by_their_bonds": {"O to 1 Al; O to 2 Al": 3, "O to 1 Al (×2)": 2, "C to 1 Al (×2); O to 2 Al (×2)": 1, "C to 1 Al (×2); O to 1 Al (×2)": 1, "C to 1 Al; O to 2 Al (×2)": 1}, "bonds_to_the_slab_Å": {"C–Al": "2.03 to 2.37", "O–Al": "1.77 to 2.40"}, "to_the_nearest_other_copy_Å": "2.49 to 2.90", "mean_bader_charge_e": -1.75, "work_function_eV": 2.54, "largest_move_of_a_slab_atom_Å": 0.7, "structure_Å": "C 2.34 4.42 4.35; C 1.97 5.33 3.22; O 2.32 5.03 1.99; C 1.21 6.46 3.51; C 1.01 7.49 2.63; C 0.16 8.62 2.94; O 1.53 7.49 1.40; C 0.12 -1.43 4.61; C -0.04 -0.40 3.53; O 0.06 -0.76 2.28; C -0.16 0.92 3.97; C -0.21 2.05 3.17; C -0.49 3.36 3.84; O -0.03 1.94 1.87; C 6.72 9.17 3.52; C 6.46 10.53 2.96; O 6.59 10.73 1.66; C 6.13 11.57 3.80; C 6.02 12.91 3.42; C 5.72 13.89 4.53; O 6.11 13.34 2.19; C 5.26 6.06 4.04; C 4.49 6.97 3.14; O 4.60 6.81 1.87; C 3.87 8.06 3.74; C 3.56 9.28 3.16; C 3.07 10.36 4.08; O 3.73 9.60 1.90; C 9.17 2.05 2.70; C 10.04 3.08 2.07; O 9.41 4.11 1.52; C 11.42 3.10 2.00; C 11.99 4.41 1.56; C 11.93 5.53 2.60; O 13.35 4.30 1.06; C 4.82 2.60 3.89; C 4.47 2.98 2.48; O 5.39 3.59 1.84; C 3.31 2.42 1.77; C 3.63 0.88 1.76; C 3.07 0.23 3.02; O 5.07 0.73 1.63; C -2.23 10.17 4.38; C -1.38 10.84 3.34; O -1.73 10.66 2.10; C -0.29 11.60 3.77; C 0.72 12.08 2.94; C 1.71 13.09 3.42; O 0.88 11.59 1.77; C 9.81 9.43 2.34; C 9.29 8.17 1.68; O 7.99 8.42 0.94; C 9.05 7.11 2.69; C 8.25 6.03 2.60; C 8.18 5.05 3.74; O 7.51 5.76 1.46"}}, {"copies": 9, "per_nm²": 4.7, "mean_of_all_copies_eV": {"rev-vdW-DF2": 3.89, "r²SCAN+rVV10": 4.42, "optB88-vdW": 3.51, "RPBE": 6.65}, "in_rev-vdW-DF2": {"copies_by_their_bonds": {"O to 1 Al (×2)": 3, "C to 1 Al; O to 2 Al (×2)": 2, "O to 1 Al; O to 2 Al": 2, "O to 2 Al (×2)": 1, "C to 1 Al (×2); O to 1 Al; O to 2 Al": 1}, "bonds_to_the_slab_Å": {"C–Al": "1.99 to 2.07", "O–Al": "1.81 to 2.40"}, "to_the_nearest_other_copy_Å": "2.53 to 2.83", "work_function_eV": 2.52, "largest_move_of_a_slab_atom_Å": 1.48, "structure_Å": "C 4.87 3.28 2.05; C 4.56 1.88 1.57; O 3.19 1.78 1.02; C 4.74 1.04 2.78; C 5.83 0.29 2.86; C 6.37 -0.12 4.20; O 6.52 0.06 1.70; C 1.08 -2.78 2.98; C 1.09 -1.41 2.47; O 1.18 -1.35 1.11; C 0.78 -0.29 3.23; C 0.17 0.89 2.82; C -0.41 1.84 3.80; O -0.08 1.14 1.52; C 10.12 2.64 3.97; C 10.09 2.39 2.48; O 8.98 2.05 1.95; C 11.36 2.48 1.73; C 11.82 3.94 1.48; C 12.03 4.79 2.70; O 13.21 3.89 0.90; C -1.49 7.13 4.32; C -1.45 8.28 3.35; O -1.43 8.03 2.09; C -1.49 9.56 3.93; C -1.65 10.83 3.37; C -1.96 11.90 4.39; O -1.61 11.13 2.10; C 4.41 13.16 3.50; C 4.02 12.28 2.37; O 4.88 12.17 1.29; C 2.85 11.64 2.41; C 1.98 10.77 1.61; C 1.29 9.82 2.54; O 2.57 9.95 0.55; C 10.02 8.05 4.53; C 9.81 7.08 3.39; O 10.18 7.40 2.18; C 9.09 5.94 3.78; C 8.47 4.97 3.02; C 7.44 4.10 3.67; O 8.68 4.86 1.74; C 7.18 8.15 2.92; C 7.01 9.61 2.92; O 6.88 10.13 1.68; C 7.10 10.46 4.01; C 7.10 11.85 3.94; C 7.16 12.63 5.23; O 7.05 12.54 2.80; C 4.53 5.40 4.55; C 4.55 6.47 3.47; O 4.55 6.16 2.19; C 4.58 7.74 4.01; C 4.45 9.00 3.44; C 4.18 10.07 4.47; O 4.38 9.20 2.16; C 2.30 2.81 3.75; C 1.83 4.02 3.03; O 1.86 4.10 1.72; C 1.48 5.12 3.79; C 1.53 6.45 3.36; C 1.45 7.47 4.47; O 1.69 6.80 2.12"}}], "denser_layers": "The search stopped once further copies bound over 3.5 eV more weakly than a lone one on PET-MAD. Beyond 7 in the cell further copies bind over 3.5 eV more weakly than a lone one in rev-vdW-DF2, so those rows are forced packings. A real layer may saturate well before that, or take up more by rebuilding the face further.", "lower_structures": ["In rev-vdW-DF2, with 8 in the cell, a start in which two copies came within bonding distance ended 2.41 eV a cell lower, so that layer is at best metastable.", "In rev-vdW-DF2, with 9 in the cell, a start in which two copies came within bonding distance ended 0.77 eV a cell lower, so that layer is at best metastable."], "whether_the_methods_agree_on_further_copies": {"margin_eV": 0.05, "on_each_member's_sign": {"agree": 8, "disagree": 0}, "on_each_pair's_order": {"agree": 23, "disagree": 4, "too_close_to_tell": 1}}, "doubts": ["Some of these results are doubtful; see the notes after them."], "notes_on_the_results": {"doubts": ["With 9 in the cell, atoms of the slab move by up to 1.5 Å, which the listed structures don't show. So those energies include a lifting of atoms or a rebuilding of the face, which wasn't searched for itself. They can lie several eV a cell above the lowest, so no further copy's energy is listed between such a row and the next."]}, "run_times": ["a search for a fragment's layers with the learned potential PET-MAD (284 atoms): 9,684 s on 16 vCPUs (AMD EPYC).", "anneals by molecular dynamics, and relaxations with a learned potential, and not DFT, 9 runs (158 to 270 atoms): 39 to 100 s each on one shared H100.", "relaxations with a learned potential, and not DFT, 9 runs (158 to 270 atoms): 1 to 4 s each on one shared H100.", "rev-vdW-DF2 relaxation of a slab in our DFT code, 34 runs (144 to 270 atoms): 121 to 2,145 s each on 16 vCPUs (AMD EPYC, Intel Xeon).", "a run of our DFT code that needed more memory, 4 runs (158 to 200 atoms): 331 to 1,335 s each on 16 vCPUs (AMD EPYC, Intel Xeon).", "rev-vdW-DF2 single point on a slab in our DFT code, with a search for lower electronic states, 9 runs (158 to 270 atoms): 276 to 1,263 s each on 32 vCPUs (AMD EPYC, Intel Xeon).", "r²SCAN+rVV10 single point on a slab in our DFT code, with a search for lower electronic states, 5 runs (144 to 200 atoms): 308 to 932 s each on 16 vCPUs (AMD EPYC, Intel Xeon).", "optB88-vdW single point on a slab in our DFT code, with a search for lower electronic states, 5 runs (144 to 200 atoms): 102 to 382 s each on 16 vCPUs (AMD EPYC, Intel Xeon).", "RPBE single point on a slab in our DFT code, with a search for lower electronic states, 5 runs (144 to 200 atoms): 76 to 276 s each on 16 vCPUs (AMD EPYC, Intel Xeon).", "rev-vdW-DF2 single point on a slab in our DFT code, with a search for lower electronic states, 2 runs (144 atoms): 99 to 707 s each on 16 vCPUs (AMD EPYC, Intel Xeon).", "r²SCAN+rVV10 single point on a slab in our DFT code, with a search for lower electronic states, 5 runs (214 to 270 atoms): 195 to 560 s each on 32 vCPUs (AMD EPYC, Intel Xeon).", "optB88-vdW single point on a slab in our DFT code, with a search for lower electronic states, 5 runs (214 to 270 atoms): 94 to 207 s each on 32 vCPUs (AMD EPYC, Intel Xeon).", "RPBE single point on a slab in our DFT code, with a search for lower electronic states, 5 runs (214 to 270 atoms): 71 to 252 s each on 32 vCPUs (AMD EPYC, Intel Xeon)."]}